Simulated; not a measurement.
{"formula": "ScCr4Al8", "space_group": "I4/mmm", "property": "magnetic moments under pressure", "method": {"name": "r²SCAN, from cells of slightly less and more volume with the shape and atoms relaxed, at 0 K", "program": "dft", "known_error": "In our tests of r²SCAN on three strongly magnetic metals, the net moment's fall with pressure was within 12% of the measured one in two of them, but three times too small in YFe₂, and in 29 crystals whose d ln m/d ln V was 1 or more, another meta-GGA found no magnetic order in half, and typically differed by a factor of two in the rest."}, "notes": ["The remaining notes are on the crystal's structure and ground state.", "r²SCAN puts the magnetic metals Cr, Fe and Co too low in energy beside many of their compounds, so one that has been made can seem unstable, most of all where that element is among its competing phases.", "r²SCAN can give a metal moments that are too large, or that the real one lacks, and can choose the wrong order."], "structure": {"cell": {"a": 8.918, "c": 5.155}, "sites": [["Sc", "2a", 0, 0, 0], ["Cr", "8f", 0.25, 0.25, 0.25], ["Al", "8i", 0.3458, 0, 0], ["Al", "8j", 0.2773, 0.5, 0]], "relaxed_in": "r²SCAN", "starting_structure": "a guess, made by putting other elements into another crystal's structure, and relaxing or resizing it with learned potentials"}, "values": {"log_moment_slope_with_log_volume": 1.11, "hydrostatic_bulk_modulus_GPa": 97.2}, "ground_state": {"method": "r²SCAN", "program": "dft", "energy_above_hull_meV_per_atom": 39, "magnetic_order": "antiferromagnetic"}, "notes_on_the_results": {"notes": ["With 2% less and more volume (steps of 0.02 in ln V), and the shape and atoms relaxed, in the same magnetic order, the pressure changes by +2.02 and −1.87 GPa, which is a bulk modulus of 97.2 GPa. Each 1% of volume changes a by 0.31% and c by 0.38%.", "The integral of the spin density's size, which is 1.11 μB per atom, changes by −2.29% when squeezed and by +2.17% when stretched, so d ln m/d ln V is 1.11."]}, "run_times": {"this_property": ["r²SCAN relaxation in a fixed cell, 5 runs (26 atoms, 250 k-points, spin-polarised): from 19 s (1 step) to 65 s (3 steps) on 16 vCPUs, summing to 3.1 min."]}}